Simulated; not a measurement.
{"material": "amorphous In₆₂Si₁₉Zn₁₉ oxide", "family": "amorphous oxide semiconductors", "design": {"base": "In", "second": "Zn", "second_percent": 19, "third": "Si", "third_percent": 19, "fourth": null, "fourth_percent": 0}, "nominal_atomic_percent": {"In": 24.8, "O": 60.0, "Si": 7.6, "Zn": 7.6}, "method": "One cell of this glass, which learned potentials quenched from the melt and DFT then relaxed. One cell's values scatter about the glass's. Springs kept the hot anions from pairing. So fast a quench leaves more disorder than a real glass has, and the composition may really crystallise or unmix. VASP then calculated the cells in r²SCAN+rVV10 at one k-point, without spin. A cell counts as relaxed if no force is over 0.15 eV/Å. A learned potential proposes how the ions follow a strain or a field, and directions in which it slides are pinned. That can leave one cell's modulus a fifth too high. The moduli are Voigt's averages, an upper bound. Neighbours are counted within 1.32 times the cation's usual distance to its three nearest anions, and their means are over the cations. The mean bond length averages each kind of bond's median. The formation energy is from the elements' crystals and molecules, whose runs had their own cutoff and k-meshes, with no correction. The electrons' responses are plain r²SCAN's. ε∞ is from our DFT code, by perturbation theory on a 3×3×3 mesh, with the cells as VASP had relaxed them. The ions' part of κ is VASP's, with Born charges from a finite field at one k-point. The spectrum is VASP's, of independent electrons on a 3×3×3 mesh, with the empty bands raised by HSE06's shift. Tauc's line is fitted where α is 30,000 to 200,000 per cm, and no gap is given where it ends well below the cells' lowest transitions. The index is at 633 nm, from our DFT code's ε∞, with that spectrum's dispersion.", "check_against_measurements": {"summary": "Against measurements on dense films and bulk glasses of oxides and oxynitrides, this method's mean error, and its root-mean-square error in a change, were: density 1% low and 5% (45 cases); Young's modulus 18% low and 21% (29 cases); index 1% high and 3% (34 cases); dielectric constant κ 3% low and 37% (76 cases); Tauc gap 13% low and 23% (31 cases, and 1 with no value). Over amorphous materials of all sorts, they were 1% high and 2% for 50 bond lengths, and 1% high and 13% for 53 coordination numbers. No formation energy or thermal conductivity was compared. Those cases had ε∞ from VASP's finite field at one k-point, so the index and κ with our DFT code's ε∞ haven't been compared with measurements.", "properties": {"density": {"bar": "met", "least_change_taken_as_resolved": "12%"}, "Young's modulus": {"bar": "missed, with an error in a change of 21% (23% among films), against a bar of 11% and 64% for predicting no change", "least_change_taken_as_resolved": "26%"}, "refractive index": {"bar": "missed, with an error in a change of 4.1% among films, against a bar of 3.5% and 19% for predicting no change", "least_change_taken_as_resolved": "7%"}, "dielectric constant κ": {"bar": "missed, with an error in a change of 37% (45% among films), against a bar of 15% and 90% for predicting no change", "least_change_taken_as_resolved": "57%"}, "mean bond length": {"bar": "missed, with an error in a change of 2.7% among films, against a bar of 2% and 22% for predicting no change", "least_change_taken_as_resolved": "4%"}, "mean coordination number": {"bar": "missed, with an error in a change of 13% (15% among films), against a bar of 10% and 69% for predicting no change", "least_change_taken_as_resolved": "17%"}}}, "atoms_in_the_cell": {"In": 26, "O": 63, "Si": 8, "Zn": 8}, "density_g_per_cm3": 5.838, "youngs_modulus_gpa": 108.087, "mean_coordination": 5.119, "mean_bond_length_angstrom": 2.061, "formation_energy_ev_per_atom": -2.025, "static_dielectric_constant": 12.361, "refractive_index": 2.018, "bulk_modulus_gpa": 99.909, "shear_modulus_gpa": 40.952, "electronic_dielectric_constant": 3.895, "hse06_gap_between_levels_at_gamma_ev": 2.555, "failures": [], "structure_from_the_learned_potential": {"cubic_cell_side_angstrom": 11.088, "positions_angstrom": {"In": [[9.406, 10.833, 4.616], [7.568, 5.52, 4.92], [7.206, 8.713, 6.42], [5.363, 7.72, 3.65], [5.535, 6.68, 0.17], [8.948, 10.286, 8.534], [3.684, 6.057, 5.777], [1.129, 8.341, 3.944], [8.782, 6.62, 9.285], [3.49, 9.215, 6.22], [2.564, 3.958, 0.389], [0.62, 7.934, 7.175], [10.908, 2.678, 2.325], [0.073, 1.499, 7.293], [5.147, 3.758, 9.122], [10.789, 5.518, 4.145], [2.92, 6.402, 9.225], [5.069, 10.819, 3.735], [0.142, 6.198, 0.615], [10.42, 10.076, 1.611], [5.379, 9.432, 9.165], [2.888, 0.649, 9.463], [1.582, 0.228, 4.41], [3.615, 9.274, 0.648], [5.337, 4.219, 2.675], [7.692, 1.706, 2.095]], "O": [[7.067, 2.698, 9.164], [2.815, 7.325, 7.212], [0.455, 6.951, 5.386], [9.047, 4.159, 8.339], [6.648, 1.082, 3.984], [7.378, 6.145, 6.928], [10.173, 9.106, 3.656], [5.923, 2.636, 1.404], [8.945, 3.303, 1.982], [9.7, 10.917, 10.418], [9.596, 2.455, 10.287], [8.294, 8.334, 8.367], [5.593, 7.899, 7.626], [11.051, 9.571, 8.538], [3.76, 10.49, 7.871], [2.473, 4.406, 8.566], [4.371, 4.908, 10.593], [0.237, 1.053, 0.829], [0.693, 1.245, 9.286], [10.986, 8.522, 0.182], [8.76, 10.073, 6.334], [4.537, 2.758, 4.113], [4.163, 7.883, 10.075], [9.278, 5.979, 0.048], [6.842, 10.562, 8.242], [4.46, 1.912, 8.615], [6.993, 0.106, 0.906], [9.449, 4.803, 5.741], [3.049, 1.931, 0.113], [5.407, 9.32, 5.257], [2.15, 6.097, 0.132], [0.554, 4.065, 0.89], [5.307, 5.758, 4.449], [1.179, 7.588, 9.243], [9.127, 1.498, 7.928], [3.529, 0.167, 5.115], [8.982, 5.97, 3.213], [1.335, 10.068, 2.62], [6.427, 8.709, 11.076], [4.195, 7.573, 1.766], [5.786, 2.031, 6.325], [1.416, 9.534, 5.753], [8.534, 9.03, 1.553], [10.381, 6.237, 7.887], [6.174, 9.363, 2.579], [4.905, 5.339, 7.649], [3.276, 7.726, 4.439], [0.277, 3.773, 7.202], [1.917, 9.967, 10.479], [2.58, 4.338, 5.831], [1.746, 1.774, 3.047], [3.274, 4.533, 2.383], [2.143, 2.096, 7.089], [6.671, 6.082, 9.44], [6.498, 5.721, 1.735], [4.515, 10.782, 10.513], [10.962, 0.907, 5.39], [3.932, 10.942, 1.988], [0.551, 3.748, 3.96], [7.391, 7.641, 4.576], [6.987, 3.605, 4.305], [9.48, 0.663, 2.778], [0.836, 6.705, 2.592]], "Si": [[0.707, 8.989, 9.927], [1.964, 3.73, 7.203], [5.988, 2.407, 4.775], [7.057, 9.601, 1.204], [10.055, 4.805, 7.216], [6.138, 6.377, 7.908], [8.673, 2.701, 8.967], [10.613, 1.167, 10.458]], "Zn": [[3.936, 1.223, 6.726], [2.712, 6.378, 2.104], [8.345, 5.058, 1.534], [2.51, 3.402, 3.896], [5.018, 1.104, 0.702], [8.723, 7.904, 3.163], [2.201, 0.743, 1.506], [6.292, 1.232, 8.043]]}}, "structure_relaxed_by_dft": {"cubic_cell_side_angstrom": 11.048, "positions_angstrom": {"In": [[9.3, 10.867, 4.572], [7.55, 5.495, 4.901], [7.182, 8.697, 6.391], [5.362, 7.674, 3.621], [5.506, 6.676, 0.179], [8.907, 10.249, 8.501], [3.665, 6.019, 5.761], [1.114, 8.308, 3.927], [8.741, 6.564, 9.214], [3.478, 9.172, 6.19], [2.545, 3.957, 0.389], [0.595, 7.902, 7.141], [10.859, 2.67, 2.329], [0.065, 1.435, 7.26], [5.131, 3.743, 9.121], [10.741, 5.483, 4.117], [2.898, 6.385, 9.19], [5.07, 10.791, 3.726], [0.126, 6.191, 0.605], [10.402, 10.057, 1.594], [5.325, 9.387, 9.136], [2.877, 0.662, 9.412], [1.566, 0.214, 4.393], [3.535, 9.258, 0.68], [5.319, 4.199, 2.676], [7.68, 1.72, 2.043]], "O": [[7.035, 2.697, 9.175], [2.787, 7.289, 7.181], [0.427, 6.925, 5.359], [9.016, 4.149, 8.331], [6.697, 1.052, 3.972], [7.349, 6.054, 6.918], [10.149, 9.141, 3.656], [5.909, 2.648, 1.381], [8.908, 3.332, 1.984], [9.679, 10.866, 10.389], [9.552, 2.441, 10.291], [8.318, 8.284, 8.268], [5.569, 7.856, 7.583], [11.008, 9.569, 8.48], [3.738, 10.437, 7.843], [2.443, 4.376, 8.551], [4.353, 4.905, 10.576], [0.263, 1.054, 0.832], [0.694, 1.26, 9.251], [10.93, 8.487, 0.178], [8.687, 10.109, 6.297], [4.554, 2.695, 4.101], [4.121, 7.867, 10.051], [9.228, 5.961, 0.03], [6.811, 10.498, 8.239], [4.45, 1.912, 8.573], [6.978, 0.116, 0.87], [9.406, 4.741, 5.709], [3.053, 1.951, 0.094], [5.392, 9.278, 5.225], [2.134, 6.092, 0.137], [0.535, 4.052, 0.888], [5.294, 5.72, 4.452], [1.15, 7.565, 9.203], [9.083, 1.489, 7.928], [3.517, 0.153, 5.093], [8.948, 5.976, 3.202], [1.386, 9.994, 2.563], [6.442, 8.662, 11.009], [4.172, 7.563, 1.767], [5.823, 2.002, 6.31], [1.4, 9.502, 5.735], [8.526, 9.02, 1.557], [10.361, 6.198, 7.836], [6.163, 9.331, 2.558], [4.857, 5.302, 7.63], [3.253, 7.676, 4.412], [0.268, 3.719, 7.172], [1.884, 9.953, 10.436], [2.578, 4.289, 5.814], [1.739, 1.758, 3.048], [3.259, 4.507, 2.396], [2.137, 2.048, 7.069], [6.63, 6.057, 9.415], [6.456, 5.749, 1.776], [4.474, 10.733, 10.485], [10.897, 0.916, 5.345], [3.94, 10.927, 1.988], [0.544, 3.719, 3.969], [7.377, 7.614, 4.576], [6.99, 3.587, 4.275], [9.466, 0.704, 2.731], [0.814, 6.682, 2.582]], "Si": [[0.682, 8.97, 9.882], [1.95, 3.682, 7.186], [6.018, 2.377, 4.759], [7.046, 9.57, 1.18], [10.021, 4.761, 7.182], [6.101, 6.332, 7.875], [8.638, 2.697, 8.966], [10.587, 1.166, 10.429]], "Zn": [[3.948, 1.213, 6.686], [2.699, 6.357, 2.122], [8.297, 5.076, 1.526], [2.503, 3.368, 3.903], [5.009, 1.107, 0.68], [8.716, 7.909, 3.177], [2.224, 0.779, 1.494], [6.285, 1.215, 8.039]]}}, "run_times": ["r²SCAN response to a field in our DFT code, 4 runs (105 atoms): 28 to 31 s each on one H100."]}